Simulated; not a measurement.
{"formula": "YbCmTe3", "space_group": "Cmcm", "property": "magnetic ground state among collinear orders", "method": {"name": "r²SCAN+rVV10", "program": "dft", "known_error": "On compounds of Ce, Yb and the actinides in our tests, it told rightly whether a magnet has a net moment or is an antiferromagnet in 29 of 41, and gave moments to 30 of 43 that have no magnetic order."}, "notes": ["The moments are spins alone, and a site's is that within a sphere whose radius is about 0.4 of its atom's shortest bond.", "A label such as Te1 counts that element's sites, in the structure's order.", "The values with spin–orbit coupling rest on a further run, with no atom moved and the spins started along c. All the others leave it out.", "The polarisation is averaged over about 0.1 eV.", "Nearly all the compounds of Cm from which the hull is built are copies of like elements' compounds, so a missing competing phase is likelier than usual.", "r²SCAN binds trivalent Yb too weakly, by about 0.6 eV for each Yb atom beyond its usual error, and divalent YbCl₂ by 0.4, in our tests against measurement. It also puts Yb's filled 4f levels too high, which narrows the gap of a compound of divalent Yb or closes it.", "r²SCAN+rVV10 can give a metal moments that are too large, or that the real one lacks, and can choose the wrong order."], "caution": "Some of these results are doubtful; see the notes after them.", "values": {"magnetic_order": "ferromagnetic", "kind_of_order_is_decided_in_this_method": false, "net_moment_μB_per_formula_unit": 6.33, "magnetisation_T": 0.46, "site_moments_μB": {"Yb": -0.49, "Cm": 6.85, "Te1": -0.06, "Te2": -0.07}, "spin_polarisation_at_fermi_level_percent": 65, "with_spin_orbit": {"sizes_of_spin_moments_μB": {"Yb": 0.39, "Cm": 6.69}, "net_spin_moment_μB_per_formula_unit": 6.31}, "without_it_on_the_same_k_points": {"sizes_of_spin_moments_μB": {"Yb": 0.49, "Cm": 6.86}, "net_spin_moment_μB_per_formula_unit": 6.39}, "list_of_orders": [{"order": "spins opposed in all of the Cm–Cm pairs at 4.25 Å, half at 5.73 Å, half at 7.37 Å, all of the Yb–Yb pairs at 5.32 Å and half of the Cm–Yb pairs at 4.40 Å", "energy_meV_per_magnetic_atom": -1.4}, {"order": "parallel spins", "energy_meV_per_magnetic_atom": 0}, {"order": "spins opposed in none of the Cm–Cm pairs at 4.25 Å, all at 5.73 Å, all at 7.37 Å, none of the Yb–Yb pairs at 5.32 Å and none of the Cm–Yb pairs at 4.40 Å", "energy_meV_per_magnetic_atom": 0.8}]}, "structure": {"cell": {"a": 4.252, "b": 14.122, "c": 10.639}, "sites": [["Yb", "4a", 0, 0, 0], ["Cm", "4c", 0, 0.2485, 0.25], ["Te", "4c", 0, 0.908, 0.25], ["Te", "8f", 0, 0.352, 0.5669]], "relaxed_in": "r²SCAN+rVV10", "starting_structure": "a guess, made by putting other elements into another crystal's structure, with its cell estimated from like compounds, by learned potentials and a fit to DFT's volumes"}, "ground_state": {"method": "r²SCAN+rVV10", "program": "dft", "energy_above_hull_meV_per_atom": 73}, "notes_on_the_results": {"notes": ["By their coarse meshes of k-points, the list's energies can be several meV off.", "The magnetic order is undecided, since the lowest states are too close to rank with confidence. One of them has opposed spins and no net moment, and the values are for another. The opposed moments on Yb are too small to count in the order's name, and over 0.5 μB they would make it ferrimagnetic.", "This is the lowest state found from 15 collinear starts. The list's distances and energies, per Cm, are from rougher runs with fewer k-points, on the structure relaxed from parallel spins. With the full k-points, and relaxed only where that promised a gain, the best other state lies 0.5 meV per Cm higher. The list leaves out further states, from +1.2 up.", "With an open 4f shell on Yb, the crystal may really have a gap: in our tests r²SCAN left none in NaYbS₂, to which HSE06 gave 2.2 eV."]}}